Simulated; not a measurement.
{"material": "amorphous As₂₃Se₆₆Te₁₁", "family": "selector and phase-change alloys", "design": {"base": "Se", "second": "As", "second_percent": 23, "third": "Te", "third_percent": 11, "fourth": null, "fourth_percent": 0}, "nominal_atomic_percent": {"As": 23.0, "Se": 66.0, "Te": 11.0}, "method": "One cell of this glass, which learned potentials quenched from the melt and DFT then relaxed. One cell's values scatter about the glass's. The melts were cooled under a load, which was chosen to bring six trial glasses near their measured densities. So fast a quench leaves more disorder than a real glass has, and the composition may really crystallise or unmix. VASP then calculated the cells in r²SCAN+rVV10 at one k-point, without spin. A cell counts as relaxed if no force is over 0.15 eV/Å. A learned potential proposes how the ions follow a strain or a field, and directions in which it slides are pinned. That can leave one cell's modulus a fifth too high. The moduli are Voigt's averages, an upper bound. Neighbours are counted within 0.4 Å of the sum of their covalent radii but not across four-membered rings, and their means are over the atoms. The mean bond length averages each kind of bond's median. The formation energy is from the elements' crystals and molecules, whose runs had their own cutoff and k-meshes, with no correction. The electrons' responses are plain r²SCAN's. The spectrum is of independent electrons on a finer mesh, with the empty bands raised by HSE06's shift. Tauc's line is fitted where α is 100,000 to 400,000 per cm. The index is at 1550 nm, from that spectrum alone. The index leaves out the defects' absorption, below the Tauc gap or under 0.25 eV in r²SCAN. A nearly gapless cell's index can be a fifth from the others'.", "check_against_measurements": {"summary": "Against measurements on chalcogenide films and glasses, this method's mean error, and its root-mean-square error in a change, were: density 3% low and 4% (32 cases, and 1 with no value); Young's modulus 14% low and 20% (32 cases); index 7% high and 11% (18 cases); dielectric constant κ 4% high and 24% (8 cases, and 2 with no value); Tauc gap 22% low and 29% (27 cases). Over amorphous materials of all sorts, they were 1% high and 2% for 50 bond lengths, and 1% high and 13% for 53 coordination numbers. Between like materials the Tauc gap did no better than predicting no change. There were too few cases to judge dielectric constant κ. No formation energy or thermal conductivity was compared.", "properties": {"density": {"bar": "met", "least_change_taken_as_resolved": "10%"}, "Young's modulus": {"bar": "missed, with an error in a change of 20%, against a bar of 13% and 44% for predicting no change", "least_change_taken_as_resolved": "22%"}, "refractive index": {"bar": "missed, with an error in a change of 11%, against a bar of 3.5% and 22% for predicting no change", "least_change_taken_as_resolved": "13%"}, "mean bond length": {"bar": "missed, with an error in a change of 2.7% among films, against a bar of 2% and 22% for predicting no change", "least_change_taken_as_resolved": "4%"}, "mean coordination number": {"bar": "missed, with an error in a change of 13% (15% among films), against a bar of 10% and 69% for predicting no change", "least_change_taken_as_resolved": "17%"}}, "failed": {"Tauc gap, between like materials": "an error in a change of 29%, against a bar of 9% and 24% for predicting no change"}}, "atoms_in_the_cell": {"As": 22, "Se": 64, "Te": 11}, "density_g_per_cm3": 4.509, "youngs_modulus_gpa": 12.973, "mean_coordination": 2.247, "mean_bond_length_angstrom": 2.445, "formation_energy_ev_per_atom": 0.023, "bulk_modulus_gpa": 12.225, "shear_modulus_gpa": 4.902, "failures": [], "structure_from_the_learned_potential": {"cubic_cell_side_angstrom": 14.334, "positions_angstrom": {"As": [[10.177, 9.734, 0.257], [8.376, 0.966, 4.148], [4.329, 11.702, 4.989], [4.543, 7.172, 2.329], [8.313, 0.428, 7.974], [3.689, 6.614, 12.509], [0.417, 1.746, 10.309], [12.266, 5.648, 1.969], [12.025, 3.16, 9.072], [12.471, 6.125, 7.039], [7.356, 13.896, 0.655], [2.707, 1.352, 12.518], [1.11, 11.12, 6.94], [0.921, 3.724, 2.72], [5.403, 13.666, 11.956], [9.649, 9.019, 9.69], [8.286, 10.925, 3.342], [1.158, 8.554, 13.818], [12.608, 12.28, 2.239], [6.038, 12.143, 8.142], [5.756, 7.221, 5.707], [11.026, 1.163, 12.145]], "Se": [[6.422, 8.011, 3.566], [0.51, 12.094, 9.048], [6.89, 0.464, 6.051], [6.194, 10.757, 6.123], [5.414, 1.449, 12.991], [3.147, 10.131, 11.444], [13.639, 3.843, 10.74], [4.412, 3.85, 10.238], [8.621, 1.654, 12.24], [5.908, 5.654, 1.056], [12.498, 11.575, 8.939], [3.024, 13.352, 12.241], [0.187, 0.605, 12.367], [7.09, 4.158, 5.162], [2.232, 1.787, 7.61], [3.711, 12.756, 8.332], [8.401, 10.036, 11.495], [2.535, 5.036, 11.066], [3.047, 9.679, 4.361], [12.912, 0.901, 9.016], [4.188, 4.8, 14.046], [9.873, 2.553, 5.292], [5.001, 11.71, 2.659], [10.036, 10.052, 6.328], [0.454, 2.554, 0.689], [2.642, 9.988, 0.74], [0.692, 1.077, 4.465], [13.088, 3.808, 6.993], [6.329, 12.186, 13.705], [4.651, 8.753, 0.504], [12.998, 3.882, 3.513], [9.913, 5.351, 2.319], [7.324, 2.488, 8.826], [5.793, 6.932, 11.332], [11.56, 6.27, 9.289], [7.816, 7.915, 8.507], [5.435, 5.721, 9.313], [2.606, 2.215, 5.3], [11.858, 8.051, 14.097], [0.856, 9.98, 11.875], [9.058, 12.468, 1.672], [11.422, 3.978, 13.105], [1.185, 6.042, 1.865], [4.078, 0.79, 8.559], [2.708, 1.755, 0.556], [13.516, 12.145, 5.882], [9.613, 9.028, 2.486], [7.148, 2.817, 3.165], [13.402, 10.772, 3.971], [12.3, 14.222, 3.549], [13.331, 7.586, 10.349], [9.384, 11.065, 8.395], [10.889, 14.307, 14.236], [5.849, 10.29, 9.662], [10.33, 6.3, 5.893], [8.714, 3.281, 10.53], [10.093, 13.295, 11.329], [14.233, 8.982, 6.912], [4.888, 5.025, 5.244], [3.467, 8.085, 6.019], [10.423, 1.046, 6.988], [12.383, 7.439, 3.616], [9.914, 11.883, 4.89], [13.611, 9.333, 0.745]], "Te": [[5.616, 14.219, 2.651], [0.86, 7.388, 8.68], [8.67, 5.627, 7.731], [1.947, 13.462, 3.323], [0.58, 12.951, 1.047], [12.002, 11.654, 11.423], [9.427, 3.772, 0.267], [8.443, 8.242, 13.292], [11.169, 1.655, 1.824], [3.535, 9.303, 9.007], [0.578, 7.143, 4.068]]}}, "structure_relaxed_by_dft": {"cubic_cell_side_angstrom": 14.399, "positions_angstrom": {"As": [[10.086, 9.849, 0.239], [8.517, 1.282, 3.927], [4.187, 11.642, 4.851], [4.381, 7.164, 2.438], [9.034, 0.311, 7.658], [3.391, 6.026, 12.797], [0.359, 1.723, 10.312], [12.041, 5.731, 2.111], [12.119, 3.255, 9.082], [12.54, 6.315, 7.299], [7.569, 13.9, 0.841], [2.685, 0.727, 12.159], [0.935, 11.352, 6.914], [0.82, 3.848, 2.478], [5.791, 13.556, 12.189], [9.4, 9.026, 9.839], [8.385, 11.108, 3.434], [1.057, 8.874, 13.881], [12.99, 12.54, 2.064], [5.838, 12.621, 7.877], [5.644, 7.367, 5.802], [10.815, 0.793, 12.021]], "Se": [[6.28, 8.076, 3.637], [0.288, 12.235, 9.036], [7.426, 0.259, 5.887], [5.984, 10.828, 6.231], [5.453, 1.28, 13.408], [3.112, 9.269, 11.512], [13.533, 3.68, 11.017], [4.853, 3.601, 10.522], [8.537, 1.6, 12.384], [5.859, 5.714, 1.18], [12.315, 11.657, 8.884], [3.512, 12.87, 12.001], [0.343, 0.176, 12.174], [7.031, 4.208, 5.42], [2.226, 2.371, 7.641], [3.55, 13.344, 7.656], [7.91, 9.809, 11.577], [2.705, 4.354, 11.189], [2.964, 9.576, 4.216], [12.921, 0.952, 8.982], [4.243, 4.444, 0.05], [9.965, 2.858, 5.07], [4.983, 11.724, 2.575], [10.026, 9.841, 6.363], [0.271, 2.504, 0.517], [2.647, 10.184, 0.762], [0.698, 1.354, 4.522], [13.438, 4.067, 7.229], [6.568, 12.101, 14.02], [4.425, 8.607, 0.508], [13.016, 3.872, 3.494], [9.721, 5.422, 2.652], [7.736, 2.13, 8.649], [5.522, 6.778, 11.826], [11.824, 6.465, 9.587], [7.703, 7.982, 8.444], [5.496, 5.684, 9.729], [2.447, 2.779, 5.326], [11.892, 8.318, 14.204], [0.937, 10.287, 11.868], [9.358, 12.709, 1.938], [11.285, 3.928, 13.759], [0.802, 6.169, 1.598], [4.063, 1.183, 8.419], [3.356, 1.012, 0.074], [13.435, 12.347, 5.808], [9.428, 9.121, 2.443], [6.946, 3.016, 3.307], [13.576, 11.009, 3.867], [12.54, 0.132, 3.266], [13.588, 8.012, 10.471], [9.343, 10.987, 8.376], [11.463, 14.346, 14.163], [5.801, 11.104, 9.73], [10.336, 6.138, 6.26], [8.778, 3.07, 10.543], [9.883, 12.994, 11.538], [14.234, 9.142, 6.87], [4.857, 5.099, 5.536], [3.288, 8.139, 6.006], [10.917, 1.245, 6.472], [12.288, 7.516, 3.742], [10.12, 11.741, 5.023], [13.623, 9.651, 0.795]], "Te": [[5.696, 14.207, 2.716], [0.948, 7.751, 8.672], [8.59, 5.635, 8.073], [2.028, 13.748, 3.579], [1.01, 13.17, 1.106], [11.803, 11.333, 11.349], [9.148, 3.753, 0.698], [8.574, 8.123, 13.353], [12.148, 2.036, 1.192], [3.763, 9.593, 9.101], [0.448, 7.128, 3.924]]}}, "run_times": ["melt and quench on a learned NEP in LAMMPS, and an anneal on PET-MAD-S 1.6, 6 runs (97 to 103 atoms): 967 to 1,170 s each on 4 vCPUs (AMD EPYC).", "r²SCAN+rVV10 relaxation in VASP, 6 runs (97 to 103 atoms): 521 to 3,585 s each on 16 vCPUs (AMD EPYC, Intel Xeon).", "r²SCAN response to a field in VASP, 4 runs (97 to 103 atoms): 1,386 to 2,740 s each on 16 vCPUs (AMD EPYC, Intel Xeon).", "r²SCAN+rVV10 force constants in VASP, with no result: 264 s on 16 vCPUs (AMD EPYC).", "r²SCAN+rVV10 elastic constants in VASP, 6 runs (97 to 103 atoms): 690 to 1,752 s each on 16 vCPUs (AMD EPYC, Intel Xeon).", "HSE06 levels in VASP, 4 runs (97 to 103 atoms): 193 to 280 s each on 16 vCPUs (AMD EPYC, Intel Xeon).", "r²SCAN optical spectrum in VASP, 4 runs (97 to 103 atoms): 451 to 831 s each on 16 vCPUs (AMD EPYC, Intel Xeon).", "r²SCAN+rVV10 force constants in VASP, 2 runs (103 atoms): 629 to 776 s each on 16 vCPUs (AMD EPYC)."]}